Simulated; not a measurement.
{"formula": "NiPt4Cu4", "space_group": "I4/mmm", "property": "electric field gradients and quadrupole couplings", "method": {"name": "r²SCAN", "program": "our DFT code", "known_error": "These runs use our DFT code's usual PAW data, as the ground state did."}, "notes": ["The gradients are for atoms at rest. Vzz is the tensor's principal value of largest size. A coupling is the size of eQVzz/h, for the isotope's tabulated quadrupole moment Q (Stone, IAEA, INDC(NDS)-0833, 2021).", "Spin–orbit coupling is left out, which can move the gradients at and beside Pt. In our tests it moved some heavy elements' by next to nothing, and Bi's in Bi₂Se₃ by over half.", "We haven't compared a gradient at Pt with measurement, so the known error doesn't cover it.", "The gradients are those of the magnetic state, whose order, uneven filling of the orbitals or slight distortion can give a site a gradient or an asymmetry that the structure's symmetry forbids. Where it makes a site's atoms differ, the largest is given. An NQR line leaves out the hyperfine field of that order, which would split it."], "caution": "Some of these results are doubtful; see the notes after them.", "values": {"sites": {"Ni": {"Vzz_1e21_V_per_m2": 0.63, "asymmetry": 0.0, "isotope": "61Ni", "quadrupole_coupling_size_MHz": 2.47, "highest_NQR_line_MHz": 1.23}, "Pt": {"Vzz_1e21_V_per_m2": 5.99, "asymmetry": 0.08, "Vzz_axis": "along c"}, "Cu": {"Vzz_1e21_V_per_m2": 0.75, "asymmetry": 0.2, "isotope": "63Cu", "quadrupole_coupling_size_MHz": 4.01, "highest_NQR_line_MHz": 2.02}}}, "structure": {"cell": {"a": 8.066, "c": 3.662}, "sites": [["Ni", "2a", 0, 0, 0], ["Pt", "8h", 0.3346, 0.3346, 0], ["Cu", "8i", 0.3394, 0, 0]], "relaxed_in": "r²SCAN", "starting_structure": "a calculated one from the Alexandria database"}, "ground_state": {"method": "r²SCAN", "program": "our DFT code", "energy_above_hull_meV_per_atom": 73, "magnetic_order": "antiferromagnetic"}, "notes_on_the_results": {"notes": ["By Löwdin's projections in our DFT code, Pt's d orbitals hold 9.11 electrons, and dxy + dx²−y² − (dxz + dyz)/2 − dz² is 0.00, with z along the axis of Vzz. These counts move charge from anions to cations, so they compare only between sites with like neighbours, and to about 0.03 electron. A positive imbalance makes Vzz more positive, but uneven p orbitals, which aren't counted, often outweigh it.", "The gradient at Pt is what is left of large parts that cancel.", "The gradient at Ni is less sure than the known error says. In our repeats of gradients over 0.3 × 10²¹ V/m² that passed our other checks, our DFT code's and VASP's sizes differed by over a quarter at 17 of 48 sites of Ni, against 4% of the sites of most other elements.", "At Ni and Cu, a coarser mesh of k-points may change the gradient by up to a quarter, or by 0.04 × 10²¹ V/m² where it is small.", "The remaining notes are on the crystal's structure and ground state.", "Only some starts reach its moments, and DFT often gives such a metal moments that the real one lacks, so this one's may not be real."]}, "run_times": {"this_property": ["Our DFT code, r²SCAN single point with electric field gradients (18 atoms, 792 k-points, spin-polarised): 94 s on 16 vCPUs (Intel Xeon).", "Our DFT code, r²SCAN single point with electric field gradients on a coarser k-mesh as a check (18 atoms, 400 k-points, spin-polarised): 99 s on 4 vCPUs (Intel Xeon).", "Our DFT code, r²SCAN single point (18 atoms, 540 k-points, spin-polarised): 1.9 min on 16 vCPUs (AMD EPYC).", "Together these used 62 vCPU-minutes."]}}